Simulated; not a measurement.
{"formula": "Ba2ZnGe2O7", "space_group": "P-42_1m", "property": "point defect", "of": {"defect": "Li on Zn's site"}, "method": {"name": "DD-RSH-CAM supercell at one k-point, with the atoms held where r²SCAN left them after a search in PBEsol, and corrected for its size", "program": "VASP 6.6.1, with our DFT code for the band gap and the permittivities, and pydefect 0.10.1 for the correction", "known_error": "Four deep acceptors' levels were 0.4 to 1.2 eV deeper than measured."}, "notes": ["Charges from +1 to −1 were calculated, in a supercell of 48 atoms whose images lie 10.1 Å apart. There, at one mean-value k-point, away from Γ, VASP relaxed ten defect structures with PBEsol, and then, with r²SCAN, the best at each charge that the defect held. A relaxation stops, often at its first step in the second functional, once it is predicted to gain under 4 meV more in the first or 8 meV in the second, and that gain is counted. One that runs out of steps may have up to 50 meV left. The size correction (after Kumagai and Oba) uses a static permittivity of 7.9 to 9.5 by axis.", "This Li has no valence electron left to give once the defect's charge is −1, so at +1 the further holes are on the host's atoms. Only the nearest neighbours are listed, so longer bonds may be left out.", "The remaining notes are on the crystal's structure and ground state.", "The gap in r²SCAN is typically 20 to 30% too narrow, by our tests."], "caution": "Some of these results are doubtful; see the notes after them.", "structure": {"cell": {"a": 8.364, "c": 5.574}, "sites": [["Ba", "4e", 0.1652, 0.6652, 0.4924], ["Zn", "2a", 0, 0, 0], ["Ge", "4e", 0.3587, 0.8587, 0.0387], ["O", "2c", 0, 0.5, 0.8421], ["O", "4e", 0.3614, 0.8614, 0.7295], ["O", "8f", 0.0798, 0.183, 0.8134]], "relaxed_in": "r²SCAN", "starting_structure": "a calculated one from the Materials Project"}, "values": {"host_band_gap_eV": 7.24, "stable_charges": [1, 0, -1], "transition_levels": [{"charges": "+1/0", "above_valence_band_eV": 2.15, "below_conduction_band_eV": 5.09}, {"charges": "0/-1", "above_valence_band_eV": 2.5, "below_conduction_band_eV": 4.74}]}, "ground_state": {"method": "r²SCAN", "program": "our DFT code", "energy_above_hull_meV_per_atom": 0, "magnetic_order": "none"}, "notes_on_the_results": {"notes": ["VASP then ran DD-RSH-CAM on three of the defect's structures and on the perfect cell, with the atoms held. Those are the states that were stable in r²SCAN or might become so, and the hybrid hasn't tested any other charge. The valence-band top is the perfect cell's highest level, moved by r²SCAN's step from its k-point to the true top, and the gap of 7.2 eV is DD-RSH-CAM's by our DFT code. DD-RSH-CAM's share of exact exchange falls from 100% at short range to 32% at long range, which is the inverse of the crystal's electronic permittivity, and is half way between at 0.4 Å.", "As the Fermi level rises through the gap, the defect's charge goes from +1 to 0, then −1. (+1/0) lies 2.15 eV above the valence-band top and 5.09 eV below the conduction-band bottom. (0/−1) lies 2.50 eV above the valence-band top and 4.74 eV below the conduction-band bottom.", "Counting from the valence-band top, the study from r²SCAN's energies, in HSE06's gap of 5.0 eV, has (+1/0) at 0.25 eV; (0/−1) at 1.15 eV. That puts (+1/0) 4.79 eV and (0/−1) 3.89 eV below HSE06's conduction-band bottom.", "At a charge of −1, it has 4 O at 1.99 Å, where Zn had 4 O at 1.97 Å. At a charge of 0, with one unpaired electron and 90% of the atoms' spin on two O, it has 4 O at 1.91 to 1.98 Å, where Zn had 4 O at 1.97 Å. At a charge of +1, it has 3 O at 1.86 to 1.90 Å, where Zn had 4 O at 1.97 Å (of which 1 O is now 2.79 Å away), and lies 0.4 Å off the site, and one O atom has moved 2.0 Å off its site, and two O have formed a bond of 1.54 Å.", "At a charge of 0, DD-RSH-CAM leaves a force of 1.2 eV/Å, net of any in the perfect cell, on an atom, so that state might gain up to some tenths of an eV by relaxing.", "In the study in r²SCAN, the last hole at a charge of +1 is bound hardly more deeply, if at all, than one that traps itself in the perfect crystal, which gains 0.68 eV with its self-interaction avoided. So it may belong or pass to the host, and that charge may not be stable. In our tests on nine oxides of Zn, Cd or main-group metals, DD-RSH-CAM's gap was always wider than the measured one, by 0.7 eV on average. So this gap may be too wide, and levels may lie nearer one edge or both than is given."]}, "run_times": {"this_property": ["Our DFT code, r²SCAN DFPT permittivity and Born charges with their ground state (24 atoms, 24 k-points, further k-points of its own for the field's response): 23 s on 16 vCPUs (AMD EPYC).", "Our DFT code, RPA@r²SCAN dielectric matrix at one q-point with its ground state (24 atoms, 2 k-points, 1,627 empty bands, 150 eV screening cutoff): 56 s on 16 vCPUs (AMD EPYC).", "Our DFT code, DD-RSH-CAM single point (24 atoms, 16 k-points): 95 s on 16 vCPUs (AMD EPYC).", "Our DFT code, r²SCAN single point (24 atoms, 24 k-points): 20 s on 4 vCPUs (AMD EPYC).", "Our DFT code, HSE06 single point (24 atoms, 16 k-points): 74 s on 16 vCPUs (AMD EPYC).", "Our DFT code, r²SCAN single point with band energies (24 atoms, 54 k-points, bands at 4 k-points): 30 s on 4 vCPUs (AMD EPYC).", "Our DFT code, r²SCAN DFPT Γ-point phonons, permittivity and Born charges with their ground state (24 atoms, 24 k-points, further k-points of its own for the field's response): 79 s on 16 vCPUs (AMD EPYC).", "pydefect, finite-size charge corrections, 11 runs: 2 to 3 s each on 4 vCPUs (AMD EPYC), summing to 25 s.", "Its runs, timed or not, include those on the perfect crystal, and the semilocal search for the defect's structures."]}}